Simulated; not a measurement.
{"formula": "Bi2VSe4", "space_group": "C2/m", "property": "electric field gradients and quadrupole couplings", "method": {"name": "r²SCAN+rVV10", "program": "dft", "known_error": "In our tests on 74 crystals, none a known magnet or with a U, 83 quadrupole couplings lay typically 10% from the measured ones, but small ones can be far off, and in four salts with nearly degenerate d orbitals Fe's Mössbauer splittings were mostly 1.6 to 3 times too large."}, "notes": ["The gradients are for atoms at rest. Vzz is the tensor's principal value of largest size. A coupling is the size of eQVzz/h, for the isotope's tabulated quadrupole moment Q (Stone, IAEA, INDC(NDS)-0833, 2021, and for Bi arXiv:2503.19488). A site's number counts its element's sites in the structure's order. The gradients are calculated with harder PAW data than usual, which can change the gradients at elements other than Bi by about a tenth.", "Spin–orbit coupling is left out, which can move the gradients at and beside Bi. In our tests it moved some heavy elements' by next to nothing, and Bi's in Bi₂Se₃ by over half.", "The gradients are those of the magnetic state, whose order, uneven filling of the orbitals or slight distortion can give a site a gradient or an asymmetry that the structure's symmetry forbids. Where it makes a site's atoms differ, the largest is given. An NQR line leaves out the hyperfine field of that order, which would split it.", "The remaining notes are on the crystal's structure and ground state.", "The ground state's two gaps alone don't show whether spin–orbit coupling has inverted the bands.", "Without spin–orbit coupling, the gap in r²SCAN+rVV10 of a compound of Pb, Bi or Po can be far wider than the real one, as it is in PbTe and Bi₂Te₃.", "With spin–orbit coupling a gap in r²SCAN+rVV10 is usually too narrow, unless the bands are inverted, so it needn't be nearer the real one than the gap without.", "r²SCAN+rVV10 can choose the wrong magnetic order, or give one to a crystal that really has none."], "caution": "Some of these results are doubtful; see the notes after them.", "values": {"sites": {"Bi1": {"Vzz_1e21_V_per_m2": -7.36, "asymmetry": 0.93, "Vzz_axis": "at 57° to its shortest bond (to Se)", "isotope": "209Bi", "quadrupole_coupling_size_MHz": 75.1, "highest_NQR_line_MHz": 11.6}, "Bi2": {"Vzz_1e21_V_per_m2": -33.2, "asymmetry": 0.25, "Vzz_axis": "at 26° to its shortest bond (to Se)", "isotope": "209Bi", "quadrupole_coupling_size_MHz": 339, "highest_NQR_line_MHz": 56.2}, "V1": {"Vzz_1e21_V_per_m2": -2.21, "asymmetry": 0.66, "isotope": "51V", "quadrupole_coupling_size_MHz": 2.77, "highest_NQR_line_MHz": 0.568}, "V2": {"Vzz_1e21_V_per_m2": 1.25, "asymmetry": 0.96, "isotope": "51V", "quadrupole_coupling_size_MHz": 1.57, "highest_NQR_line_MHz": 0.304}, "Se1": {"Vzz_1e21_V_per_m2": 7.5, "asymmetry": 0.61}, "Se2": {"Vzz_1e21_V_per_m2": -16.8, "asymmetry": 0.09}, "Se3": {"Vzz_1e21_V_per_m2": 15.5, "asymmetry": 0.19}, "Se4": {"Vzz_1e21_V_per_m2": -18.2, "asymmetry": 0.07}}}, "structure": {"cell": {"a": 13.018, "b": 4.021, "c": 15.328, "beta": 114.78}, "sites": [["Bi", "4i", 0.152, 0, 0.371], ["Bi", "4i", 0.209, 0, 0.8574], ["V", "2a", 0, 0, 0], ["V", "2d", 0, 0.5, 0.5], ["Se", "4i", 0.1496, 0, 0.5535], ["Se", "4i", 0.1593, 0, 0.1739], ["Se", "4i", 0.3872, 0, 0.0377], ["Se", "4i", 0.4873, 0, 0.3213]], "relaxed_in": "r²SCAN+rVV10", "starting_structure": "a guess, made by putting other elements into another crystal's structure, and relaxing or resizing it with learned potentials"}, "ground_state": {"method": "r²SCAN+rVV10", "program": "dft", "energy_above_hull_meV_per_atom": 39, "magnetic_order": "ferromagnetic", "kind_of_order_is_decided_in_this_method": false}, "notes_on_the_results": {"notes": ["By Löwdin's projections, Bi1's p orbital along the axis of Vzz holds 0.78 electrons, and the two across it 0.76 each on average; Bi2's p orbital along the axis of Vzz holds 0.85 electrons, and the two across it 0.74 each on average. These counts move charge from anions to cations, so they compare only between sites with like neighbours, and to about 0.03 electron. In our tests an imbalance of under 0.2 electron followed the gradient poorly.", "Where the asymmetry is near 1, Vzz's sign and axis say little.", "The remaining notes are on the crystal's structure and ground state.", "The magnetic order is undecided, since the lowest states are too close to rank with confidence.", "The gap depends on the order: in r²SCAN+rVV10 and on the same k-points, another state, with opposed spins and no net moment, has a gap that is 0.06 eV wider."]}, "run_times": {"this_property": ["r²SCAN+rVV10 single point with electric field gradients (14 atoms, 120 k-points, spin-polarised, 800 eV cutoff): 1.7 min on 16 vCPUs (AMD EPYC).", "r²SCAN+rVV10 single point (14 atoms, 120 k-points, spin-polarised): 54 s on 16 vCPUs (AMD EPYC).", "Together these used 42 vCPU-minutes."]}}